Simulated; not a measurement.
{"formula": "C12H8BrCuN2", "space_group": "P-1", "property": "band gap", "method": {"name": "HSE06, without phonons or spin–orbit coupling, but for the values that name the coupling", "program": "dft", "known_error": "In our tests on 80 compounds of Cu or Ag, HSE06 missed the measured gap by 0.35 eV on average, and was usually too narrow."}, "notes": ["Coordinates of k are in the reciprocal axes of the conventional cell."], "values": {"band_gap_eV": 2.2, "gap_type": "direct", "valence_top_at": "Γ", "conduction_bottom_at": "Γ", "least_direct_gap_eV": 2.2, "band_gap_with_spin_orbit_eV": 2.2}, "structure": {"cell": {"a": 7.119, "b": 8.788, "c": 9.349, "alpha": 83.82, "beta": 82.63, "gamma": 71.26}, "sites": [["N", "2i", 0.1564, 0.3456, 0.2699], ["N", "2i", 0.3148, 0.1987, 0.9267], ["H", "2i", 0.0716, 0.7546, 0.6975], ["H", "2i", 0.129, 0.0572, 0.9633], ["H", "2i", 0.1581, 0.3128, 0.6864], ["H", "2i", 0.3055, 0.8745, 0.7703], ["H", "2i", 0.3866, 0.4432, 0.2574], ["H", "2i", 0.4053, 0.0697, 0.3848], ["H", "2i", 0.4004, 0.4214, 0.5252], ["H", "2i", 0.4786, 0.6788, 0.121], ["Cu", "2i", 0.1529, 0.356, 0.0611], ["C", "2i", 0.0278, 0.2654, 0.5067], ["C", "2i", 0.032, 0.2815, 0.356], ["C", "2i", 0.1177, 0.7935, 0.4101], ["C", "2i", 0.162, 0.3182, 0.5699], ["C", "2i", 0.2521, 0.8348, 0.3421], ["C", "2i", 0.2591, 0.0733, 0.8978], ["C", "2i", 0.2873, 0.3934, 0.3314], ["C", "2i", 0.294, 0.3805, 0.4798], ["C", "2i", 0.3571, 0.9735, 0.7884], ["C", "2i", 0.4156, 0.8727, 0.262], ["C", "2i", 0.4772, 0.2221, 0.8506], ["C", "2i", 0.481, 0.9979, 0.2951], ["Br", "2i", 0.2043, 0.6211, 0.9665]], "relaxed_in": "r²SCAN+rVV10", "starting_structure": "a measured one from the Crystallography Open Database"}, "ground_state": {"method": "r²SCAN+rVV10", "program": "dft", "energy_above_hull_meV_per_atom": 307, "band_gap_eV": 1.15, "magnetic_order": "none"}, "notes_on_the_results": {"notes": ["The valence bands are as high at the zone-boundary point k = (0, 0, 0.5), to within 0.01 eV.", "Spin–orbit coupling doesn't change the gap in r²SCAN on this structure, and so is taken not to change HSE06's.", "The remaining notes are on the crystal's structure and ground state.", "Its volume ends 5% smaller than in the measured structure from which it began. The calculation leaves out thermal and zero-point expansion."]}, "run_times": {"this_property": ["HSE06 single point with band energies (48 atoms, 24 k-points, bands at 4 k-points): 49 s on 32 vCPUs (AMD EPYC).", "r²SCAN single point, 2 runs (48 atoms): 11 s (24 k-points) and 25 s (72 k-points) on 16 vCPUs (AMD EPYC).", "r²SCAN single point with band energies, 2 runs (48 atoms, 24 k-points): 13 s (bands at 14 k-points) and 31 s (bands at 107 k-points) on 16 vCPUs (AMD EPYC).", "r²SCAN+SOC single point with band energies (48 atoms, 24 k-points, with a search for the band edges over many further k-points): 34 s on 16 vCPUs (AMD EPYC).", "Together these used 57 vCPU-minutes.", "Of these, the runs added for a study of the band edges with spin–orbit coupling (methods run: r²SCAN, r²SCAN+SOC) used 30 vCPU-minutes.", "A calculation may also rest on runs that weren't added for it."]}}